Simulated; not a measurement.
{"formula": "ScAlTeO6", "space_group": "P-31c", "property": "spin–orbit splittings at the band edges", "method": {"name": "r²SCAN with spin–orbit coupling", "program": "dft", "known_error": "In our tests on 11 semiconductors with no atom heavier than tellurium, r²SCAN's split-off energies were typically 5% under the measured ones (in Carrier and Wei, arXiv:cond-mat/0403409), while its gaps are usually too narrow, and its spin splittings have had only one test against measurement (Sakano et al., arXiv:1205.3005)."}, "notes": ["The bands, and so the gap, were made self-consistent with spin–orbit coupling, with no atom moved.", "The crystal has an inversion, which with time reversal keeps every level twofold, so no band's spins are split.", "Coordinates of k are in the reciprocal axes of the conventional cell.", "The remaining notes are on the crystal's structure and ground state.", "The gap in r²SCAN is typically 20 to 30% too narrow, by our tests."], "values": {"r²SCAN_gap_without_the_coupling_eV": 4.0, "r²SCAN_gap_with_the_coupling_eV": 4.01, "valence_top_at": "near k = (0.23, 0.13, 0.04)", "conduction_bottom_at": "M", "valence_spin_splitting_meV": 0, "valence_spin_splitting_coefficient_α_eV_Å": 0, "conduction_spin_splitting_meV": 0, "conduction_spin_splitting_coefficient_α_eV_Å": 0}, "structure": {"cell": {"a": 4.957, "c": 9.149}, "sites": [["Sc", "2b", 0, 0, 0], ["Al", "2c", "1/3", "2/3", 0.25], ["Te", "2d", "2/3", "1/3", 0.25], ["O", "12i", 0.0026, 0.355, 0.1361]], "relaxed_in": "r²SCAN", "starting_structure": "a calculated one from the Alexandria database"}, "ground_state": {"method": "r²SCAN", "program": "dft", "energy_above_hull_meV_per_atom": 24, "magnetic_order": "none"}, "notes_on_the_results": {"notes": ["Without the coupling, neither edge is a threefold level that lies clear of the other bands, so no split-off energy is given."]}, "run_times": {"this_property": ["r²SCAN+SOC single point with band energies (18 atoms, 75 k-points, with a search for the band edges over many further k-points): 19 s on 16 vCPUs (AMD EPYC)."]}}